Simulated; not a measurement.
{"formula": "LaAu", "space_group": "Pnma", "property": "relaxed structure and ground state", "method": {"name": "r²SCAN+D3", "program": "dft", "in_general": "The crystal is relaxed with density functional theory in a plane-wave PAW code, using r²SCAN+D3, with spin. That is r²SCAN, a meta-GGA functional, with the D3(BJ) correction for dispersion forces. DFT starts from a learned potential's guess (PET-MAD or PET-OMat) where that lies near the starting structure, and from the starting structure too where the guess goes far. A few collinear magnetic orders are tried wherever a moment survives, and the relaxation keeps the starting symmetry unless such an order lowers it. All this is at 0 K, for perfectly ordered crystals, without zero-point energy, spin–orbit coupling or a Hubbard U. D3 adds an attraction between pairs of atoms, whose strength goes by their elements and their numbers of neighbours. It is used with Becke–Johnson damping and without its three-body term. D4 has one, but its pair terms differ too, since they depend on charges and have other fitted numbers. In the binding between layers, chains or molecules, that difference outweighed the triples in about half of 38 crystals that we compared. For some elements the pairs' strength can change abruptly with the number of neighbours, which put steps of up to 75 meV per atom in the energies of their measured crystals as we scaled the cells. Such steps turned up with Cr, Mn, Fe, Co, Ni, Ge, Mo, Tc, Ru, Pd, In, Sn, W, Re, Tl and Pb, though seldom with some of them."}, "structure": {"cell": {"a": 7.575, "b": 4.84, "c": 5.908}, "sites": [["La", "4c", 0.1865, 0.25, 0.1457], ["Au", "4c", 0.0407, 0.25, 0.6511]], "relaxed_in": "r²SCAN+D3", "starting_structure": "a calculated one from the Materials Project", "before_relaxation": {"space_group": "Pnma", "cell": {"a": 7.651, "b": 4.894, "c": 5.885}, "sites": [["La", "4c", 0.1878, 0.25, 0.147], ["Au", "4c", 0.0399, 0.25, 0.6513]]}}, "values": {"volume_Å3_per_atom": 27.08, "density_g_per_cm3": 10.3, "formation_energy_eV_per_atom": -0.873, "band_gap_eV": 0.0, "magnetic_order": "none"}, "notes_on_the_results": {"notes": ["Relaxed LaAu: space group Pnma, 8 atoms in the primitive cell, 27.08 Å³ per atom, 10.30 g/cm³", "Neighbours: La has 7 Au at 3.12 to 3.21 Å and 8 La (4 at 3.94, 2 at 3.98 and 2 at 4.10 Å). Au has 2 Au at 3.07 Å and 7 La at 3.12 to 3.21 Å.", "Formation energy: −0.873 eV per atom, from double hcp La (space group P6_3/mmc) and fcc Au (space group Fm-3m).", "Magnetism: no moments. No lower state came from starting with parallel or opposed spins.", "Band gap (r²SCAN+D3): none, so it is a metal. The density of states at the Fermi level, averaged over about 0.1 eV, is 0.72 per eV per atom."]}, "run_times": {"this_calculation": ["r²SCAN+D3 single point, 10 runs (8 atoms): from 11 s (210 k-points, light settings) to 37 s (400 k-points) on 4 vCPUs, summing to 4.5 min.", "r²SCAN+D3 single point, 2 runs (16 atoms, 105 k-points, spin-polarised, light settings): 25 to 82 s each on 16 vCPUs (Intel Xeon).", "r²SCAN+D3 relaxation (8 atoms, 180 k-points, 7 steps): 24 s on 16 vCPUs (AMD EPYC).", "r²SCAN+D3 single point with band energies (8 atoms, 200 k-points, bands at 180 k-points): 33 s on 16 vCPUs (Intel Xeon).", "s-dftd3, D3 dispersion energies at several volumes (8 atoms): 1 s on 4 vCPUs (Intel Xeon).", "Together these used 62 vCPU-minutes."]}}